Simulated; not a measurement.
{"formula": "BaMgIn", "space_group": "P4/nmm", "property": "optical response and colour of a metal", "method": {"name": "r²SCAN", "program": "dft", "known_error": "In our tests on 21 metals, its reflectance near 633 nm missed the measured one by 4 percentage points in the median, but by 19 to 28 in copper, TiN and AuAl₂, and in an earlier test by 38 in VN."}, "notes": ["The spectrum is that of independent particles, without local fields or spin–orbit coupling. The free electrons' damping isn't calculated, but taken as 0.1 eV. The transitions between bands are smeared by 0.1 eV, and their lifetimes, which would smooth peaks and dips, are left out.", "A reflectance is a flat surface's at normal incidence, and the colour is that of its mirror reflection in daylight. They and ε are means over polarisations. The film is free-standing and has that mean ε, and the sunlight is AM1.5G. The sphere is far smaller than the wavelength, and a value for a range is a mean over photon energy. The dip is the lowest clear local minimum from 390 to 750 nm, and its place is only rough.", "The lowest plasmon is taken as the first energy at which ε₁ rises through zero with an ε₂ under 2, or under 5 if that zero is sharp. The strongest peak of energy loss can lie far higher. Over 8 eV ε₁ often grazes zero, so the plasmon can be many eV wide, and another zero could have counted. Its energy hasn't been tested against measurement."], "structure": {"origin_choice": 2, "cell": {"a": 5.008, "c": 8.252}, "sites": [["Ba", "2c", 0.25, 0.25, 0.3312], ["Mg", "2a", 0.75, 0.25, 0], ["In", "2c", 0.25, 0.25, 0.7955]], "relaxed_in": "r²SCAN", "starting_structure": "a calculated one from the Alexandria database"}, "values": {"unscreened_plasma_energy_of_free_electrons_eV": 3.24, "least_unscreened_plasma_energy_over_polarisations_eV": 0.97, "polarisation_of_plasmon_and_onset": "across c", "lowest_plasmon_eV": 9.6, "interband_onset_eV": null, "reflectance_percent": {"450 nm": 46, "550 nm": 54, "633 nm": 51, "650 nm": 51}, "permittivity_at_633_nm": {"ε1": 0.28, "ε2": 17}, "dip_in_reflectance": {"wavelength_nm": 480, "reflectance_percent": 36}, "interband_ε2": {"0.5 eV": 17, "0.75 eV": 22, "1 eV": 13, "1.25 eV": 19, "1.5 eV": 24, "2 eV": 17, "3 eV": 13, "5 eV": 3.1}, "colour_CIELAB": {"L*": 77, "a*": 0, "b*": 7, "C*": 7}, "sunlight_absorbed_by_an_opaque_piece_percent": 47, "daylight_through_a_10_nm_film_percent": 31, "width_of_hyperbolic_range_eV": 0.23, "absorption_of_a_small_sphere_in_water_um2_per_um3": {"400 to 700 nm": 20, "700 to 1350 nm": 6.6}, "mean_interband_ε2_from_800_to_2500_nm": 19}, "ground_state": {"method": "r²SCAN", "program": "dft", "energy_above_hull_meV_per_atom": 0, "magnetic_order": "none"}, "notes_on_the_results": {"notes": ["The free electrons' plasma energy is 3.24 eV (3.9 across c and 1.0 along c). The plasmon is given for light polarised across c, where the crystal conducts best. That polarisation's ε₁ first rises through zero at 1.12 eV, but with an ε₂ of 11 that is too damped to count as a plasmon. The lowest zero that is sharp, or has little loss, is the plasmon at 9.60 eV.", "Up to 8 eV, the mean ε₂ of the transitions between bands has local peaks of 22 at 0.7 eV, 26 at 1.4 eV and 16 at 2.8 eV. For light polarised across c, the ε₂ of the transitions between bands is already over 1 at 0.3 eV, the lowest energy that is looked at, so no onset is given. A clear window, in which it stays under 1 just above the plasmon, is looked for only where the plasmon lies under 5 eV.", "At 633 nm, by axis, ε is −1.4 + 13i across c and 3.6 + 25i along c. Depending on the polarisation, it reflects 49% across c and 55% along c, a contrast of 6 points.", "Between 0.5 and 5 eV, a small sphere of it in water absorbs with its most prominent peak at 2.46 eV, where its cross-section for each volume is 29 μm² per μm³ and ε is −1.0 + 7.4i for the polarisation that absorbs most. By 5 eV that cross-section has risen further, to 171. The sphere's plasmon needs ε₁ near −3.5 and a small ε₂.", "From 0.3 eV, the lowest energy that is looked at, to 0.53 eV the crystal is hyperbolic: ε₁ is negative for one polarisation and positive for another, and in both larger in size than ε₂. The loss matters least at 0.35 eV, where ε is −94 + 58i across c and 20 + 12i along c. Its upper end is set by the negative ε₁, and just beyond it ε is −29 + 30i across c."]}, "run_times": {"this_property": ["r²SCAN single point with independent-particle optics (6 atoms, 294 k-points, 147-point k-mesh for the optics, 100 bands, k·p interpolation between the k-points): 39 s on 4 vCPUs (AMD EPYC)."]}}